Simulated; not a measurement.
{"formula": "YCoAl3", "space_group": "Pnma", "property": "Bader charges", "method": {"name": "r²SCAN, with Bader's analysis of the density", "program": "our DFT code", "known_error": "In our tests on over 100 crystals, our DFT code's and VASP's mean charges of an element differed by 0.01 e in the median, and by about 0.3 e at most, in perchlorates, where our DFT code's match a calculation with all the electrons."}, "notes": ["Sites are numbered by element in the order of the structure's list, and are given only where an element's atoms differ by 0.05 e or more.", "A Bader charge is not an oxidation state: in a salt it's usually smaller, and in an alloy it also counts how the atoms share the space.", "Our own script averages the atoms' charges, and gives any maximum of the density on a bond between two like atoms of a non-metal or metalloid to those atoms.", "Electrons between the atoms, as in an electride, count as an atom's unless the density has a maximum there.", "The remaining notes are on the crystal's structure and ground state.", "r²SCAN puts the magnetic metals Cr, Fe and Co too low in energy beside many of their compounds, so one that has been made can seem unstable, most of all where that element is among its competing phases."], "values": {"mean_charges_e": {"Y": 1.52, "Co": -3.98, "Al": 0.82}, "charges_of_unlike_sites_e": {"Al1": 1.06, "Al2": 0.45, "Al3": 0.95}, "mean_basin_volumes_Å3": {"Y": 16.7, "Co": 29.6, "Al": 13.4}}, "structure": {"cell": {"a": 8.136, "b": 4.015, "c": 10.598}, "sites": [["Y", "4c", 0.1914, 0.25, 0.0105], ["Co", "4c", 0.118, 0.25, 0.3571], ["Al", "4c", 0.0482, 0.25, 0.5814], ["Al", "4c", 0.3499, 0.25, 0.7263], ["Al", "4c", 0.3913, 0.25, 0.2779]], "relaxed_in": "r²SCAN", "starting_structure": "a calculated one from the Alexandria database"}, "ground_state": {"method": "r²SCAN", "program": "our DFT code", "energy_above_hull_meV_per_atom": 49, "magnetic_order": "none"}, "run_times": {"this_property": ["Our DFT code, r²SCAN single point with Bader charges (20 atoms, 264 k-points): 30 s on 16 vCPUs (AMD EPYC)."]}}